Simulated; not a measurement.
{"formula": "C13H16N4O7", "space_group": "P-1", "property": "Bader charges", "method": {"name": "r²SCAN+rVV10, with Bader's analysis of the density", "program": "our DFT code", "known_error": "In our tests on over 100 crystals, our DFT code's and VASP's mean charges of an element differed by 0.01 e in the median, and by about 0.3 e at most, in perchlorates, where our DFT code's match a calculation with all the electrons."}, "notes": ["Sites are numbered by element in the order of the structure's list, and are given only where an element's atoms differ by 0.05 e or more.", "A Bader charge is not an oxidation state: in a salt it's usually smaller, and in an alloy it also counts how the atoms share the space.", "Our own script averages the atoms' charges, and gives any maximum of the density on a bond between two like atoms of a non-metal or metalloid to those atoms.", "The remaining notes are on the crystal's structure and ground state.", "In a crystal of molecules, the gap in r²SCAN+rVV10 was typically 35 to 45% narrower than by G₀W₀ in our tests."], "structure": {"cell": {"a": 6.59, "b": 7.768, "c": 14.313, "alpha": 83.39, "beta": 88.45, "gamma": 76.98}, "sites": [["C", "2i", 0.0408, 0.1564, 0.2449], ["C", "2i", 0.1371, 0.1449, 0.4045], ["C", "2i", 0.1425, 0.2348, 0.4839], ["C", "2i", 0.149, 0.365, 0.6598], ["C", "2i", 0.2036, 0.6719, 0.0222], ["C", "2i", 0.2109, 0.7673, 0.0978], ["C", "2i", 0.2266, 0.1316, 0.564], ["C", "2i", 0.2634, 0.3814, 0.9557], ["C", "2i", 0.2667, 0.4874, 0.0366], ["C", "2i", 0.282, 0.6755, 0.1838], ["C", "2i", 0.2961, 0.8794, 0.4813], ["C", "2i", 0.3463, 0.4902, 0.1907], ["C", "2i", 0.4366, 0.3871, 0.2817], ["H", "2i", -0.0179, 0.3916, 0.6458], ["H", "2i", 0.0379, 0.953, 0.7403], ["H", "2i", 0.0467, 0.7395, 0.8051], ["H", "2i", 0.0816, 0.3758, 0.4809], ["H", "2i", 0.1544, 0.7374, 0.9531], ["H", "2i", 0.1654, 0.9114, 0.089], ["H", "2i", 0.1993, 0.1084, 0.2204], ["H", "2i", 0.177, 0.3789, 0.7327], ["H", "2i", 0.2236, 0.4537, 0.6133], ["H", "2i", 0.2932, 0.7446, 0.2444], ["H", "2i", 0.3306, 0.1365, 0.9245], ["H", "2i", 0.3749, 0.8768, 0.6245], ["H", "2i", 0.3739, 0.6469, 0.4247], ["H", "2i", 0.4052, 0.9199, 0.8093], ["H", "2i", 0.4514, 0.6396, 0.5441], ["H", "2i", 0.4966, 0.8778, 0.9073], ["O", "2i", 0.0471, 0.2429, 0.3287], ["O", "2i", 0.2175, 0.4508, 0.8762], ["O", "2i", 0.2429, 0.1823, 0.6476], ["O", "2i", 0.3163, 0.2077, 0.9802], ["O", "2i", 0.3936, 0.9668, 0.8701], ["O", "2i", 0.418, 0.4697, 0.3531], ["O", "2i", 0.4741, 0.7748, 0.7182], ["N", "2i", 0.211, 0.9719, 0.4022], ["N", "2i", 0.3054, 0.9553, 0.5618], ["N", "2i", 0.3381, 0.3979, 0.1186], ["N", "2i", 0.3739, 0.7065, 0.4844]], "relaxed_in": "r²SCAN+rVV10", "starting_structure": "a measured one from the Crystallography Open Database"}, "values": {"mean_charges_e": {"C": 0.73, "H": 0.27, "O": -1.23, "N": -1.33}, "charges_of_unlike_sites_e": {"C1": 0.39, "C2": 1.25, "C3": 0.07, "C4": 0.38, "C5": -0.02, "C6": -0.01, "C7": 1.15, "C8": 1.68, "C9": 0.57, "C10": -0.02, "C11": 1.75, "C12": 0.59, "C13": 1.74, "H1": 0.06, "H2": 0.06, "H3": 0.1, "H4": 0.09, "H5": 0.1, "H6": 0.08, "H7": 0.07, "H8": 0.13, "H9": 0.05, "H10": 0.1, "H11": 0.67, "H12": 0.57, "H13": 0.52, "H14": 0.64, "H15": 0.52, "H16": 0.62, "O1": -1.15, "O2": -1.24, "O3": -1.16, "O4": -1.24, "O5": -1.26, "O6": -1.29, "O7": -1.26, "N1": -1.3, "N2": -1.39, "N3": -1.27, "N4": -1.37}, "mean_basin_volumes_Å3": {"C": 8.0, "H": 4.7, "O": 16.4, "N": 14.4}}, "ground_state": {"method": "r²SCAN+rVV10", "program": "our DFT code", "energy_above_hull_meV_per_atom": 194, "magnetic_order": "none"}, "notes_on_the_results": {"notes": ["The remaining notes are on the crystal's structure and ground state.", "Its volume ends 5% smaller than in the measured structure from which it began. The calculation leaves out thermal and zero-point expansion."]}, "run_times": {"this_property": ["Our DFT code, r²SCAN+rVV10 single point with Bader charges (80 atoms, 60 k-points): 26 s on 16 vCPUs (AMD EPYC)."]}}